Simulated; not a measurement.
{"formula": "IrNb3S8", "space_group": "C2/c", "property": "surface energy and work function", "of": {"face": "(0 0 1)", "termination": "S, with 2 S at 0.15 Å beneath it as cut"}, "method": {"name": "r²SCAN+rVV10 on a slab", "program": "dft", "known_error": "In our r²SCAN tests, work functions were 0.2 eV too low on average and up to 0.7 (37 faces of 16 crystals), and five elements' mean surface energies within 21% of measurement; compounds' are untested."}, "notes": ["The surface stress is rough: in our test on one face of a metal, it went from 0.8 to 1.9 N/m with the mesh and the thickness.", "Layers, chains or molecules can stay where the learned potential left them, with forces under the limit, so the outer atoms' moves are unsure.", "The cut breaks no bond between nearest neighbours.", "The slab is bare and stoichiometric. A learned potential (PET-OMat) chose its cut and starting positions, from which r²SCAN+rVV10 relaxed it. A reconstruction may have been missed, and no other thickness was tried.", "The values leave out spin–orbit coupling."], "structure": {"cell": {"a": 11.609, "b": 6.746, "c": 13.129, "beta": 115.82}, "sites": [["Ir", "4e", 0, 0.0838, 0.25], ["Nb", "4e", 0, 0.6401, 0.25], ["Nb", "8f", 0.2362, 0.1072, 0.7509], ["S", "8f", 0.0985, 0.1348, 0.124], ["S", "8f", 0.1047, 0.3623, 0.6217], ["S", "8f", 0.1334, 0.3518, 0.36], ["S", "8f", 0.1519, 0.1349, 0.8896]], "relaxed_in": "r²SCAN+rVV10", "starting_structure": "a calculated one from the Materials Project", "slab": {"atoms": 24, "thickness_A": 11.8, "surface_cell": {"a": 6.71, "b": 6.71, "gamma": 119.7}}}, "values": {"surface_energy_J_per_m2": 0.2, "cleavage_energy_meV_per_A2": 24.3, "work_function_eV": 5.44, "tensile_surface_stress_averaged_over_directions_N_per_m": 0.1, "outer_atoms_move_out_from_slab_middle_A": {"S": 0.01}}, "ground_state": {"method": "r²SCAN+rVV10", "program": "dft", "energy_above_hull_meV_per_atom": 54, "magnetic_order": "none"}, "run_times": {"this_property": ["The learned potential PET-OMat, first guess at the structure, which DFT may not use (24 atoms): 8 s on 4 vCPUs (Intel Xeon).", "The learned potential PET-OMat, screening and relaxations of candidate slabs, 2 runs: 2.2 min (at most 200 atoms, 2 faces) and 8.3 min (at most 112 atoms, 14 faces) on 16 vCPUs.", "r²SCAN+rVV10 relaxation in a fixed cell (24 atoms, 36 k-points, cell with vacuum, 4 steps): 64 s on 16 vCPUs (Intel Xeon).", "r²SCAN+rVV10 single point, 2 runs (24 atoms): 20 s (81 k-points, cell with vacuum) and 47 s (486 k-points) on 16 vCPUs.", "Together these used 3.4 vCPU-hours."]}}